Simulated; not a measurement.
{"formula": "SrMg2Ga2N4", "space_group": "Cm", "property": "Raman spectrum", "method": {"name": "harmonic modes at Γ, from force constants, Born charges and Raman tensors by perturbation theory in r²SCAN, with Placzek's formula for a powder's areas at 532 nm and 300 K, off resonance", "program": "The DFT code, with our own scripts for the modes, their symmetries and their areas", "known_error": "In our tests on 40 insulators, half of 110 measured Raman lines were met within 1.4%, and nine in ten within 7%; the line of largest area was the one that is measured strongest in 8 of 10 crystals (whose spectra we took from memory), and no efficiency was set against a measured one."}, "notes": ["Strongest means of largest area. Widths aren't calculated, and a narrow line may stand taller.", "Only a few kinds of bond are examined in naming a mode's motion, so it may also stretch others.", "The remaining notes are on the crystal's structure and ground state.", "The gap in r²SCAN is typically 20 to 30% too narrow, by our tests."], "caution": "Some of these results are doubtful; see the notes after them.", "values": {"lines_allowed_by_symmetry": 24, "strongest_line_cm-1": 450, "strongest_line_percent_of_area": 17, "strongest_line_efficiency_1e-9_per_cm_per_sr": 120, "total_efficiency_1e-9_per_cm_per_sr": 710, "lines": [{"frequency_cm-1": 88, "symmetry": "A″", "area_percent_of_strongest": 14, "kinetic_energy_and_motion": "Sr 73%, Ga 17%"}, {"frequency_cm-1": 119, "symmetry": "A′", "area_percent_of_strongest": 10, "kinetic_energy_and_motion": "Sr 60%, Ga 19%"}, {"frequency_cm-1": 133, "symmetry": "A′", "area_percent_of_strongest": 23, "kinetic_energy_and_motion": "Sr 65%, Ga 25%"}, {"frequency_cm-1": 165, "symmetry": "A″", "area_percent_of_strongest": 9, "kinetic_energy_and_motion": "Ga 83%"}, {"frequency_cm-1": 169, "symmetry": "A′", "area_percent_of_strongest": 28, "kinetic_energy_and_motion": "Ga 44%, N 33%, Mg 18%"}, {"frequency_cm-1": 217, "symmetry": "A′", "area_percent_of_strongest": 66, "kinetic_energy_and_motion": "Ga 68%, Mg 21%"}, {"frequency_cm-1": 239, "symmetry": "A″", "area_percent_of_strongest": 5, "kinetic_energy_and_motion": "Mg 47%, Ga 28%, N 25%"}, {"frequency_cm-1": 253, "symmetry": "A′", "area_percent_of_strongest": 29, "kinetic_energy_and_motion": "Mg 46%, Ga 28%, N 22%"}, {"frequency_cm-1": 254, "symmetry": "A″", "area_percent_of_strongest": 3, "kinetic_energy_and_motion": "Mg 59%, N 32%"}, {"frequency_cm-1": 291, "symmetry": "A′", "area_percent_of_strongest": 32, "kinetic_energy_and_motion": "Ga 49%, N 34%"}, {"frequency_cm-1": 307, "symmetry": "A′", "area_percent_of_strongest": 25, "kinetic_energy_and_motion": "Mg 58%, N 33%"}, {"frequency_cm-1": 327, "symmetry": "A′", "area_percent_of_strongest": 34, "kinetic_energy_and_motion": "Mg 72%, N 16%"}, {"frequency_cm-1": 388, "symmetry": "A′", "area_percent_of_strongest": 20, "kinetic_energy_and_motion": "N 50%, Ga 37%"}, {"frequency_cm-1": 450, "symmetry": "A′", "area_percent_of_strongest": 100, "kinetic_energy_and_motion": "N 76%"}, {"frequency_cm-1": 463, "symmetry": "A″", "area_percent_of_strongest": 24, "kinetic_energy_and_motion": "N 87%; stretches Ga–N"}, {"frequency_cm-1": 475, "symmetry": "A′", "area_percent_of_strongest": 23, "kinetic_energy_and_motion": "Mg 52%, N 47%; stretches Mg–N"}, {"frequency_cm-1": 499, "symmetry": "A″", "area_percent_of_strongest": 27, "kinetic_energy_and_motion": "N 88%; stretches Ga–N"}, {"frequency_cm-1": 502, "symmetry": "A′", "area_percent_of_strongest": 44, "kinetic_energy_and_motion": "N 69%, Mg 29%; stretches Mg–N"}, {"frequency_cm-1": 528, "symmetry": "A″", "area_percent_of_strongest": 19, "kinetic_energy_and_motion": "N 66%, Mg 34%; stretches Mg–N"}, {"frequency_cm-1": 553, "symmetry": "A″", "area_percent_of_strongest": 14, "kinetic_energy_and_motion": "N 67%, Mg 33%; stretches Mg–N"}, {"frequency_cm-1": 593, "symmetry": "A′", "area_percent_of_strongest": 10, "kinetic_energy_and_motion": "N 82%, Mg 15%; stretches Mg–N"}, {"frequency_cm-1": 612, "symmetry": "A′", "area_percent_of_strongest": 15, "kinetic_energy_and_motion": "N 93%; stretches Ga–N"}, {"frequency_cm-1": 659, "symmetry": "A′", "area_percent_of_strongest": 7, "kinetic_energy_and_motion": "N 89%; stretches Ga–N and Mg–N"}, {"frequency_cm-1": 724, "symmetry": "A′", "area_percent_of_strongest": 8, "kinetic_energy_and_motion": "N 95%; stretches Ga–N"}], "optical_modes_by_where_symmetry_allows_them": {"Raman and infrared": "16A′ + 8A″"}, "mean_electronic_permittivity": 5.47}, "structure": {"cell": {"a": 11.745, "b": 3.339, "c": 8.31, "beta": 134.86}, "sites": [["Sr", "2a", 0, 0, 0], ["Mg", "2a", 0.1823, 0, 0.5488], ["Mg", "2a", 0.6424, 0, 0.8178], ["Ga", "2a", 0.3727, 0, 0.1779], ["Ga", "2a", 0.8181, 0, 0.4563], ["N", "2a", 0.2605, 0, 0.8577], ["N", "2a", 0.4048, 0, 0.6373], ["N", "2a", 0.5976, 0, 0.3474], ["N", "2a", 0.785, 0, 0.1925]], "relaxed_in": "r²SCAN", "starting_structure": "a calculated one from the Materials Project"}, "ground_state": {"method": "r²SCAN", "program": "dft", "energy_above_hull_meV_per_atom": 0, "magnetic_order": "none"}, "notes_on_the_results": {"notes": ["The line at 217 cm⁻¹ is 66% as strong as the strongest, so the calculation's error could make them change places.", "In the vibration at 450 cm⁻¹, with the largest move of an atom taken as 0.1 Å, the first-order changes of length include −0.02 to +0.05 Å for Ga–N (1.93 to 2.05 Å long, and changing most at 1.98), −0.04 to +0.04 Å for Mg–N (2.03 to 2.27 Å long, and changing most at 2.03) and −0.08 to −0.01 Å for Sr–N (2.72 to 3.00 Å long, and changing most at 2.89).", "For the three strongest lines, the sites with at least 15% of the kinetic energy are: N2 (65%) in the A′ line at 450 cm⁻¹; Ga2 (34%), Ga1 (33%) and Mg2 (18%) in the A′ line at 217 cm⁻¹; N1 (57%) and Mg2 (27%) in the A′ line at 502 cm⁻¹. An element's sites are numbered in the structure's order.", "With a least direct gap of only 2.31 eV in r²SCAN, the Raman strengths are rough, and in our test a gap of 1.2 eV gave ZnO the wrong strongest line. They grow fast as a gap narrows, so any error in the gap shows in them, and a laser of 2.33 eV that is near the real gap, or above it, gives other strengths, by resonance.", "Polar modes are given at their transverse frequencies, with only the Raman area that is scattered within about 15 cm⁻¹ of those. Their longitudinal and oblique waves scatter at other frequencies, up to 737 cm⁻¹, and are left out of the lines, the total and the shares.", "A separate calculation of its harmonic spectrum, by frozen waves, found no imaginary mode at its own wavevectors."]}, "run_times": {"this_property": ["r²SCAN DFPT Γ-point phonons, permittivity and Born charges with their ground state (9 atoms, 144 k-points, further k-points of its own for the field's response): 28 s on 16 vCPUs (AMD EPYC).", "r²SCAN DFPT Raman tensors and χ⁽²⁾ with their ground state (9 atoms, 147 k-points, 400-point k-mesh for the density and further k-points of its own for the field's response): 2.7 min on 16 vCPUs (AMD EPYC).", "Together these used 50 vCPU-minutes."]}}